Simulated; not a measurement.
{"formula": "MgTiAu6", "space_group": "C2/m", "property": "relaxed structure and formation energy", "method": {"name": "r²SCAN", "program": "our DFT code", "known_error": "On alloys and other crystals with few anions or none in our tests, it missed measured formation enthalpies by 0.05 eV per atom and volumes by 1.5% on average. Its competing phases and elements may have used any of our builds. Put on one zero, their energies agreed within 0.13 meV per atom in nine of ten, but about one magnetic run in fifty ended in another state."}, "notes": ["A learned potential took the relaxation's first steps, and DFT finished it. No distortion of lower symmetry was looked for, except any that an order of spins or orbitals brings, so the crystal may be unstable against one.", "The values with spin–orbit coupling rest on a further run, with no atom moved and the spins started along c. All the others leave it out. In our tests on six compounds, our DFT code and VASP differed by 0.01 eV per atom on average in the coupling's effect on the formation energy.", "The hull is built from a list of measured and predicted phases of these elements, in the same method. Most of those were relaxed by a learned potential and then loosely by DFT, which in a few left the potential's cell as it was.", "In our tests the cohesive energies of 22 transition metals missed by 0.4 eV per atom on average, and a compound carries its elements' errors in proportion.", "The states at the Fermi level are averaged over about 0.1 eV.", "A label such as Au1 counts that element's sites, in the structure's order.", "The formation energy is relative to hcp Mg, ω-Ti (lower in r²SCAN than its usual form) and fcc Au.", "Our list of phases has no other structure of this formula, so none was compared."], "caution": "Some of these results are doubtful; see the notes after them.", "structure": {"cell": {"a": 9.068, "b": 4.108, "c": 8.23, "beta": 116.85}, "sites": [["Mg", "2a", 0, 0, 0], ["Ti", "2c", 0, 0, 0.5], ["Au", "4i", 0.2494, 0, 0.8712], ["Au", "4i", 0.251, 0, 0.3795], ["Au", "4i", 0.4969, 0, 0.2526]], "relaxed_in": "r²SCAN", "before_relaxation": {"source": "a calculated one from the Alexandria database", "space_group": "C2/m", "cell": {"a": 9.144, "b": 4.156, "c": 8.287, "beta": 116.77}, "sites": [["Mg", "2a", 0, 0, 0], ["Ti", "2c", 0, 0, 0.5], ["Au", "4i", 0.2499, 0, 0.8713], ["Au", "4i", 0.2509, 0, 0.3796], ["Au", "4i", 0.4964, 0, 0.2527]]}}, "values": {"formation_energy_eV_per_atom": -0.359, "energy_above_hull_meV_per_atom": 33, "cohesive_energy_eV_per_atom": 3.73, "band_gap_eV": 0.0, "states_at_fermi_level_per_eV_per_atom": 0.4, "unenhanced_sommerfeld_coefficient_mJ_per_K2_per_mol_of_atoms": 0.94, "density_g_per_cm3": 15.23, "volume_Å3_per_atom": 17.09, "magnetic_order": "antiferromagnetic", "kind_of_order_is_decided_in_this_method": false, "net_moment_μB_per_formula_unit": 0.0, "formation_energy_with_spin_orbit_eV_per_atom": -0.379, "band_gap_with_spin_orbit_eV": 0.0, "states_at_fermi_level_with_spin_orbit_per_eV_per_atom": 0.43, "dimensions_of_bonding": 3, "is_polar": false, "nearest_neighbours_Å": {"Au–Au": 2.85, "Ti–Au": 2.86, "Mg–Au": 2.89}, "neighbours": {"Mg": "12 Au at 2.89 to 2.93 Å [cuboctahedron]", "Ti": "12 Au (4 at 2.86 and 8 at 2.88 Å) [cuboctahedron]", "Au1": "8 Au at 2.86 to 2.95 Å, 1 Ti at 2.86 Å and 3 Mg (2 at 2.89 and 1 at 2.90 Å) [cuboctahedron]", "Au2": "8 Au (1 at 2.85, 3 at 2.86 and 4 at 2.91 Å), 3 Ti (1 at 2.86 and 2 at 2.88 Å) and 1 Mg at 2.92 Å [cuboctahedron]", "Au3": "8 Au at 2.85 to 2.92 Å, 2 Ti at 2.88 Å and 2 Mg at 2.93 Å [cuboctahedron]"}, "lowest_mixture_of_other_formulas": [{"formula": "Mg3Au10", "space_group": "P6_3/m", "share_of_atoms": 0.542, "formation_energy_eV_per_atom": -0.382, "structure_is_by_analogy": true}, {"formula": "TiAu2", "space_group": "Cmcm", "share_of_atoms": 0.25, "formation_energy_eV_per_atom": -0.489, "structure_is_from": "our own calculations"}, {"formula": "TiAu4", "space_group": "I4/m", "share_of_atoms": 0.208, "formation_energy_eV_per_atom": -0.305, "structure_is_from": "the Materials Project"}], "energy_above_that_mixture_meV_per_atom": 33}, "notes_on_the_results": {"notes": ["The magnetic order is undecided, since the lowest states are too close to rank with confidence. Only some starts reach its moments, and DFT often gives such a metal moments that the real one lacks, so this one's may not be real.", "Spin–orbit coupling takes its largest spin moment from 0.45 to 0.25 μB."]}, "run_times": {"relaxation_and_ground_state": ["The learned potential PET-MAD, first guess at the structure, which DFT may not use (8 atoms): 13 s on 4 vCPUs (AMD EPYC).", "Our DFT code, r²SCAN single point, 8 runs (8 atoms): from 11 s (240 k-points, light settings) to 45 s (240 k-points, spin-polarised, light settings) on 4 vCPUs (AMD EPYC), summing to 2.6 min.", "Our DFT code, r²SCAN single point, 6 runs: from 10 s (16 atoms, 120 k-points, spin-polarised, light settings) to 68 s (16 atoms, 360 k-points, spin-polarised) on 16 vCPUs (AMD EPYC), summing to 2.5 min.", "Our DFT code, r²SCAN relaxation, 2 runs (8 atoms, 288 k-points): 9 s (2 steps) and 12 s (6 steps) on 16 vCPUs (AMD EPYC).", "Our DFT code, r²SCAN single point with band energies (16 atoms, 360 k-points, bands at 466 k-points, spin-polarised): 1.9 min on 16 vCPUs (AMD EPYC).", "Our DFT code, r²SCAN single point with density of states (16 atoms, 72 k-points, 576-point k-mesh for the density of states, spin-polarised): 43 s on 16 vCPUs (AMD EPYC).", "Our DFT code, r²SCAN+SOC single point with density of states (16 atoms, 72 k-points, 576-point k-mesh for the density of states): 4.1 min on 16 vCPUs (AMD EPYC).", "Together these used 2.7 vCPU-hours."]}}